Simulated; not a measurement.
{"formula": "K2ZrRe2N6", "space_group": "C2/m", "property": "band gap", "method": {"name": "HSE06, without phonons or spin–orbit coupling, but for the values that name the coupling", "program": "dft", "known_error": "In our tests on 150 semiconductors to which it gave 1 to 4 eV, HSE06 missed the measured gap by 0.3 eV on average, and was up to about 1 eV too narrow in ionic ones."}, "notes": ["The change that spin–orbit coupling makes to the gap is from HSE06 made self-consistent with it.", "Coordinates of k are in the reciprocal axes of the conventional cell."], "values": {"band_gap_eV": 1.42, "gap_type": "indirect", "valence_top_at": "Γ", "conduction_bottom_at": "zone-boundary point k = (0.5, 0.5, 0)", "least_direct_gap_eV": 2.07, "least_direct_gap_at": "zone-boundary point k = (0.5, 0.5, 0)", "band_gap_with_spin_orbit_eV": 1.4, "least_direct_gap_with_spin_orbit_eV": 2.04}, "structure": {"cell": {"a": 10.489, "b": 6.049, "c": 7.057, "beta": 120.82}, "sites": [["K", "4i", 0.2185, 0, 0.6772], ["Zr", "2a", 0, 0, 0], ["Re", "4i", 0.4359, 0, 0.2812], ["N", "4i", 0.2447, 0, 0.1894], ["N", "8j", -0.0004, 0.2546, 0.7786]], "relaxed_in": "r²SCAN", "starting_structure": "a calculated one from the Alexandria database"}, "ground_state": {"method": "r²SCAN", "program": "dft", "energy_above_hull_meV_per_atom": 40, "band_gap_eV": 0.75, "band_gap_with_spin_orbit_eV": 0.73, "magnetic_order": "none"}, "run_times": {"this_property": ["HSE06 single point with band energies, 2 runs (11 atoms): 5 s (3×3×3 k-mesh, bands at 1 k-point) and 12 s (100 k-points, bands at 2 k-points) on 16 vCPUs (AMD EPYC).", "HSE06+SOC single point with band energies (11 atoms, 3×3×3 k-mesh, bands at 1 k-point): 99 s on 16 vCPUs (Intel Xeon).", "Together these used 31 vCPU-minutes."]}}